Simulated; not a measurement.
{"formula": "NiFeS4", "space_group": "P2_1/c", "property": "magnetic ordering temperature, exchange couplings and magnons", "method": {"name": "r²SCAN linear response, with a classical Monte Carlo", "program": "The DFT code and UppASD 6.0.2"}, "notes": ["The spins are turned slightly, with all the electrons free to relax, and the energy is mapped on E = −Σ J e·e over pairs of unit vectors, so a positive J favours parallel spins.", "The magnons are from linear spin-wave theory without anisotropy.", "The Curie–Weiss temperature is much rougher than an ordering temperature, and can have the wrong sign where couplings compete.", "A coupling's neighbours are the number of such pairs that an atom of its first site has, on average.", "With the same couplings, quantum spins S would have mean-field and Curie–Weiss temperatures (S + 1)/S times as large as these classical ones.", "The remaining notes are on the crystal's structure and ground state.", "r²SCAN's large moments can open a gap in a chalcogenide or pnictide of Fe, Co or Ni that is really a metal, as FeSe is, though a real gap may also be over twice as wide.", "r²SCAN can choose the wrong magnetic order, or give one to a crystal that really has none."], "values": {"neel_temperature_K": 280, "mean_field_temperature_K": 337, "curie_weiss_temperature_K": 37, "model_keeps_the_order": true, "magnon_bandwidth_meV": 117, "fastest_magnon_speed_km_per_s": 39, "slowest_magnon_speed_km_per_s": 26, "mean_spins_with_what_they_induce_μB": {"Ni": 1.82}, "chief_couplings": [{"pair": "Ni–Ni", "distance_Å": 3.91, "neighbours": 4, "spins": "opposed", "J_meV": -7.6}, {"pair": "Ni–Ni", "distance_Å": 5.53, "neighbours": 2, "spins": "parallel", "J_meV": 4.3}, {"pair": "Ni–Ni", "distance_Å": 5.53, "neighbours": 2, "spins": "parallel", "J_meV": 3.1}, {"pair": "Ni–Ni", "distance_Å": 5.56, "neighbours": 2, "spins": "parallel", "J_meV": 8.4}, {"pair": "Ni–Ni", "distance_Å": 6.8, "neighbours": 4, "spins": "opposed", "J_meV": -2.5}, {"pair": "Ni–Ni", "distance_Å": 6.8, "neighbours": 4, "spins": "opposed", "J_meV": -0.2}, {"pair": "Ni–Ni", "distance_Å": 7.83, "neighbours": 2, "spins": "parallel", "J_meV": 2.1}, {"pair": "Ni–Ni", "distance_Å": 7.83, "neighbours": 2, "spins": "parallel", "J_meV": 0.5}, {"pair": "Ni–Ni", "distance_Å": 7.83, "neighbours": 2, "spins": "parallel", "J_meV": -0.4}, {"pair": "Ni–Ni", "distance_Å": 7.85, "neighbours": 6, "spins": "parallel", "J_meV": {"from": 1.8, "to": 2.6}}]}, "structure": {"cell": {"a": 5.556, "b": 5.537, "c": 5.532, "beta": 89.83}, "sites": [["Ni", "2a", 0, 0, 0], ["Fe", "2d", 0.5, 0, 0.5], ["S", "4e", 0.1187, 0.1037, 0.6039], ["S", "4e", 0.4001, 0.6173, 0.6176]], "relaxed_in": "r²SCAN", "starting_structure": "a calculated one from the Materials Project"}, "ground_state": {"method": "r²SCAN", "program": "dft", "energy_above_hull_meV_per_atom": 14, "magnetic_order": "antiferromagnetic"}, "notes_on_the_results": {"notes": ["In this calculation it is an insulator.", "All of one atom's couplings add up to: Ni +87.2 meV. In such a sum each counts as positive where it favours this order. The model fades them out between 7 and 14 Å, and each sum is of the faded ones, though the chief couplings are given whole. In the model, parallel spins lie 39 meV per spin above this order, with the structure held.", "In the model this order is stable against every small turn, so no spiral, canting or other order lies lower.", "The response is on a k-mesh of 180 points, with a smearing of 0.05 eV.", "For Cr, Mn, Fe and Ni, r²SCAN's couplings are usually too strong (judging by Alaei et al., arXiv:2504.15764). Classical spins order too low, which partly hides that in the temperature."]}, "run_times": {"this_property": ["r²SCAN single point (12 atoms, 90 k-points, spin-polarised, light settings): 7 s on 16 vCPUs (AMD EPYC).", "r²SCAN single point with exchange couplings (12 atoms, 180 k-points, spin-polarised): 2.1 min on 16 vCPUs (Intel Xeon).", "UppASD, classical Heisenberg Monte Carlo temperature scan with the model's ground state and spin waves (2 spins and 136 couplings per cell, supercells of some thousands of spins): 1.9 min on 2 vCPUs (AMD EPYC).", "Together these used 40 vCPU-minutes."]}}